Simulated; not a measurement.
{"formula": "Na2PtS2", "space_group": "Cmc2_1", "property": "spontaneous polarisation and its reversal", "method": {"name": "r²SCAN, by the Berry phase along a path from a relaxed non-polar structure, at 0 K", "program": "The DFT code, with our own scripts for that structure, the path, the branch and the barrier", "known_error": "In our tests on 22 ferroelectric phases, the polarisation at 0 K was typically 28% from the one measured at finite temperature and usually too high, by half or more in all five with barriers under 5 meV per atom. At worst it was 6.6 times the measured one in SrBi₂Ta₂O₉ and 3.5 times in Sn₂P₂S₆, or 1.9 and 2.3 times other published values, which we took up only after seeing those misses. No measurement tests the barrier or the field."}, "notes": ["The polarisation is the change from the reference, a non-polar structure halfway to the reversed crystal, on the one branch that the Berry phase follows over 7 points of a path from there to the crystal, which are interpolated and not relaxed. It is the charge that this route carries, and one that moves other atoms, or turns whole molecules, can give another size or the opposite sign.", "The reference was relaxed with its symmetry held, and is given with its own axes, origin and order of sites.", "The reference is the top of the path. Another route could be easier.", "The ideal field comes from the path's steepest slope of the energy against the polarisation, with the whole crystal turning over at once. Real crystals switch at far lower fields, by moving the walls between domains, if they don't break down first.", "Of four far references that were found, DFT was given only the one that a learned potential, PET-OMat, chose after relaxing each itself. No value here is the potential's.", "The values leave out spin–orbit coupling.", "The remaining notes are on the crystal's structure and ground state.", "The gap in r²SCAN is typically 20 to 30% too narrow, by our tests."], "caution": "Some of these results are doubtful; see the notes after them.", "structure": {"cell": {"a": 3.56, "b": 10.368, "c": 10.844}, "sites": [["Na", "4a", 0, 0.0676, 0], ["Na", "4a", 0, 0.3282, 0.2156], ["Pt", "4a", 0, 0.3647, 0.8772], ["S", "4a", 0, 0.0506, 0.2593], ["S", "4a", 0, 0.2198, 0.4955]], "relaxed_in": "r²SCAN", "starting_structure": "a calculated one from the Materials Project"}, "values": {"spontaneous_polarisation_μC_per_cm2": 7.9, "switching_barrier_upper_bound_meV_per_atom": 5.2, "polar_well_depth_upper_bound_meV_per_atom": 5.2, "ideal_switching_field_upper_bound_MV_per_cm": 8.3, "its_components_along_the_axes_μC_per_cm2": {"c": -7.9}, "quanta_between_branches_μC_per_cm2": {"c": 86.8}, "shifts_along_the_polarisation_Å": {"Na1": 0.17, "Na2": 0.26, "Pt": 0.0, "S1": 0.02, "S2": -0.02}, "reference_band_gap_eV": 1.43, "reference_energy_above_the_crystal_meV_per_atom": 5.2, "reference_structure": {"space_group": "P2_1/c", "cell": {"a": 3.564, "b": 10.974, "c": 5.513, "beta": 110.32}, "sites": [["Na", "4e", 0.3097, 0.1382, 0.6055], ["Pt", "2a", 0, 0, 0], ["S", "4e", 0.4084, 0.6158, 0.3284]]}}, "ground_state": {"method": "r²SCAN", "program": "dft", "energy_above_hull_meV_per_atom": 0, "magnetic_order": "none"}, "notes_on_the_results": {"notes": ["The shifts of the crystal's sites run from the reference to the crystal, and are measured from the mean of the S atoms. The largest shift in any direction is 0.54 Å, of Na.", "The path has a gap at every point that was calculated.", "The search went on to far references, which take a large shear, or a shift of over 1.2 Å for some atom or 0.56 Å as a root mean square. Their paths' values are printed only for comparison, since a real crystal may well not switch by so long a route.", "A far one, in space group Cmcm, lies 51.5 meV per atom above the crystal. Its unrelaxed path's barrier is 66.4 meV per atom, and it carries 7.9 μC/cm²."]}, "run_times": {"this_property": ["r²SCAN relaxation, 3 runs (10 atoms): from 15 s (48 k-points, 4 steps) to 27 s (54 k-points, 10 steps) on 4 vCPUs, summing to 64 s.", "r²SCAN relaxation (10 atoms, 192 k-points, 2 steps): 8 s on 16 vCPUs (AMD EPYC).", "r²SCAN single point (10 atoms, 192 k-points): 20 s on 4 vCPUs (AMD EPYC).", "r²SCAN single point with band energies, 2 runs (10 atoms, 48 k-points): 8 s (bands at 125 k-points) and 8 s (bands at 106 k-points) on 16 vCPUs (AMD EPYC).", "r²SCAN single point with band energies, 4 runs (10 atoms, 48 k-points): from 10 s (bands at 25 k-points) to 13 s (bands at 51 k-points) on 4 vCPUs (AMD EPYC), summing to 46 s.", "r²SCAN single point with Berry-phase polarisation, 17 runs (10 atoms, 243 k-points): 59 s to 2.6 min each on 4 vCPUs (AMD EPYC), summing to 26 min.", "The learned potential PET-OMat, screening of polarisation-switching paths (10 atoms, 4 paths): 20 s on 4 vCPUs (Intel Xeon).", "Together these used 2.0 vCPU-hours."]}}